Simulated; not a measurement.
{"property": "formation energy and charge levels of a defect in a 2D semiconductor or insulator", "host": "monolayer antimonene (buckled honeycomb)", "formula": "Sb", "defect": "O on a site of Sb", "symbol": "O_Sb", "series": ["Atoms on a site of Sb, in monolayer antimonene, with what is put in changing", "Monolayers with O on the site of an atom, with the host changing"], "method": "Plane-wave PAW DFT in our DFT code, on a free-standing monolayer that repeats only in its plane, with no symmetry and no vibrations. r²SCAN+rVV10 made 80 rough relaxations in a cell of 24 sites at one k-point, from different sites, remade bonds, random moves and net spins, and from the lowest neutral shapes among 120 relaxations in the learned potential PET-MAD and in another. r²SCAN+rVV10 relaxed the lowest few at each charge in the main cell of 72 sites at Γ, and HSE06, which has no dispersion here, relaxed the lowest few of those, and each charge's shape at the next. r²SCAN+rVV10 also tried HSE06's lowest. rev-vdW-DF2 relaxed only r²SCAN+rVV10's lowest, or failing that HSE06's. Each of these three functionals has its own lattice, which is held. Forces were brought under 0.025 eV/Å. The charges from −2 to +2 were tried. The screened hybrid is a single point on HSE06's structure. It is r²SCAN with a share of exact exchange that follows the sheet's calculated screening, from 7% at short range to 100% at long range. Spin–orbit coupling is only in the values that name it, which are single points with any moment along the normal. Each listed charge's lowest state in the main cell was tested by our DFT code's search for lower electronic states. A charged cell is corrected to a lone defect by our own form of the dielectric-slab correction (after Komsa and others, Phys. Rev. X 4, 031044), with r²SCAN+rVV10's static polarisabilities and the far atoms' potentials.", "lab_check_and_known_error": "This kind missed its lab check for levels, sites and ionisation energies, and passed it for the type of doping. The levels were measured by tunnelling in Mo and W dichalcogenides on substrates, while these sheets are free, and are themselves uncertain by 0.1 to 0.35 eV. With spin–orbit shifts added, HSE06's one-electron levels missed 21 measured depths by 0.30 eV on average (14% of the gap, against a mark of 10%), mostly by being shallower, and ordered 87% of clearly different pairs rightly. Its charge transition levels missed 12 by 0.29 eV (15%), the screened hybrid's by 0.27 (14%), and both ordered only 55% rightly. HSE06 had the measured type of doping in 24 of 26 cases, and the site, shape or spin in 10 of 14, some of them measured on thicker crystals, and two hosts' ionisation energies missed by 3% on average. Before doubtful measurements were set aside those were 25 of 29, 10 of 15 and, for three hosts, 6%. No formation energy was checked against a measurement. In r²SCAN+rVV10, and mostly in Mo and W dichalcogenides, a cell about twice as large moved formation energies and levels by 0.02 eV on average (under 1% of the mean energy or gap), though a shallow carrier's can move by 0.2. In that functional VASP repeated 49 formation energies to 0.02 eV on average (0.7% of their mean size), and 99 levels to under 0.01 eV (0.3% of the gap). In 59 cases from across this kind, a search with three times the starts found an HSE06 state that was over 0.1 eV lower (4% of a typical gap) at 10 of 195 charges, by up to 0.85 eV, though at none in a Mo or W dichalcogenide.", "definitions": "A defect counts as named while its guests stay near their sites and no other atom leaves its own by most of a bond. Other defects of the same atoms, such as swaps, weren't searched in full. Charge transition levels are thermodynamic, between the lowest shapes and spins found at each charge, and include the weakly screened energy of charging a sheet in vacuum. Of the band gaps, only the screened hybrid's and G₀W₀'s have that energy too, so a level just beyond another method's edge (a negative depth) can be inside a free sheet's gap. The screened hybrid's depths can be a few tenths of an eV too large, as its gap is mostly wider than G₀W₀'s and lacks spin–orbit coupling. A substrate or a dielectric would narrow the gap, and make donors and acceptors shallower. A carrier spreads over the cell if its mean weight on the outer half of the atoms is over 60% of that on all. A charge that is only such a carrier isn't counted, and a method that doesn't hold a charge has no value for its levels. A defect that is positive at mid-gap acts as a donor, and one that is negative as an acceptor, while a neutral one may still be a deep trap. There two charges are given where a level lies within 0.1 eV, and a neutral defect's spread carrier counts as given up. The screening length is 2π times the in-plane polarisability. One-electron levels are Kohn–Sham eigenvalues above that method's valence band, aligned by the far atoms with no charge correction. They're among the ten bands on either side of the last filled one, less those that spread over the cell. Without spin or spin–orbit coupling each holds two electrons. HSE06's solid reservoirs have r²SCAN+rVV10's cells, which are scaled to its own minimum unless they hold layers, chains or molecules. In a limit that is rich in one of the host's elements, the monolayer sets the other's, and no further compound is considered. A method in which the monolayer is unstable against its elements has no such limits. Heights count from the bent sheet, and nearest atoms are in Å from the defect's middle, with z along the normal. Moments are Hirshfeld's. A small v is a vacancy.", "notes": ["At the charge +2, r²SCAN+rVV10 didn't hold a further hole at the defect.", "At the charge -2, r²SCAN+rVV10 didn't hold a further electron at the defect.", "In HSE06 the charge +1 is stable over less than 0.15 eV, which is within the method's error."], "host_values": {"lattice_constants_Å": {"HSE06": [4.08], "r²SCAN+rVV10": [4.071], "rev-vdW-DF2": [4.098]}, "bonds_in_HSE06_Å": {"Sb–Sb": [2.85]}, "band_gap_eV": {"HSE06": 1.8, "screened hybrid": 2.53, "r²SCAN+rVV10": 1.5, "rev-vdW-DF2": 1.22, "r²SCAN+rVV10 with spin–orbit coupling": 1.23, "G₀W₀ from r²SCAN, on HSE06's structure": 2.48}, "valence_band_from_the_vacuum_eV": {"HSE06": -5.24, "screened hybrid": -5.63, "r²SCAN+rVV10": -5.07, "rev-vdW-DF2": -4.96, "r²SCAN+rVV10 with spin–orbit coupling": -4.8}, "static_screening_length_in_r²SCAN+rVV10_Å": 31.1}, "formation_energy_when_neutral_eV": {"caution": "Some of these results are doubtful; see the notes after them.", "from O₂ gas and solid Sb (R-3m)": {"HSE06": -0.27, "r²SCAN+rVV10": -0.63, "rev-vdW-DF2": -0.71}, "with Sb from the monolayer itself": {"HSE06": -0.22, "r²SCAN+rVV10": -0.44, "rev-vdW-DF2": -0.51}, "notes_on_the_results": {"caution": ["The defect overlaps its images, so this value depends on the cell's size. In r²SCAN+rVV10 it moves by +0.12 eV from Γ to the zone's boundary."]}}, "charge_with_the_Fermi_level_at_mid_gap": {"HSE06": "0", "screened hybrid": "0", "r²SCAN+rVV10": "0", "rev-vdW-DF2": "0"}, "charges_stable_within_the_gap": {"HSE06": [1, 0, -1], "screened hybrid": [1, 0, -1]}, "charge_transition_levels": [{"transition": "(+1/0)", "from_the_vacuum_eV": {"HSE06": -5.23, "screened hybrid": -5.32, "r²SCAN+rVV10": -5.21, "rev-vdW-DF2": -5.06, "r²SCAN+rVV10 with spin–orbit coupling": -5.19}, "above_the_valence_band_eV": {"HSE06": 0.01, "screened hybrid": 0.31, "r²SCAN+rVV10": -0.14, "rev-vdW-DF2": -0.1, "r²SCAN+rVV10 with spin–orbit coupling": -0.39}, "below_the_conduction_band_eV": {"HSE06": 1.79, "screened hybrid": 2.22, "r²SCAN+rVV10": 1.64, "rev-vdW-DF2": 1.32, "r²SCAN+rVV10 with spin–orbit coupling": 1.62}}, {"transition": "(0/-1)", "from_the_vacuum_eV": {"HSE06": -3.89, "screened hybrid": -3.9, "r²SCAN+rVV10": -3.94, "rev-vdW-DF2": -4.04, "r²SCAN+rVV10 with spin–orbit coupling": -3.94}, "above_the_valence_band_eV": {"HSE06": 1.35, "screened hybrid": 1.73, "r²SCAN+rVV10": 1.13, "rev-vdW-DF2": 0.91, "r²SCAN+rVV10 with spin–orbit coupling": 0.86}, "below_the_conduction_band_eV": {"HSE06": 0.45, "screened hybrid": 0.8, "r²SCAN+rVV10": 0.37, "rev-vdW-DF2": 0.31, "r²SCAN+rVV10 with spin–orbit coupling": 0.37}}], "agreement_of_the_methods": "HSE06, r²SCAN+rVV10 and rev-vdW-DF2 agree on the sign of the formation energy from the elements, and span 0.44 eV, or 62% of the largest. HSE06, screened hybrid, r²SCAN+rVV10 and rev-vdW-DF2 agree on its charge at mid-gap. From the vacuum, the 4 functionals' (+1/0) levels span 0.26 eV, or 14% of HSE06's gap. From the vacuum, the 4 functionals' (0/-1) levels span 0.15 eV, or 8% of HSE06's gap.", "states": [{"charge": 1, "method": "HSE06", "net_spin_μB": 0, "structure": "One O lies 0.88 Å inwards from a site of Sb, with 3 Sb at 2.18 Å. Around a taken site of Sb, Sb–Sb has closed from 4.08 to 3.54 Å (×2) and Sb–Sb has closed from 4.08 to 3.56 Å. The sheet bends by 0.1 Å across the cell.", "Bader_charges_e": ["O -1.24"], "one_electron_levels_in_the_gap_eV": {"HSE06": ["0.75: empty, 88% on Sb, 12% on O"], "r²SCAN+rVV10 with spin–orbit coupling": ["0.16 (×2): empty"]}, "charge_correction_eV": 0.59, "nearest_atoms": ["O 0.00 0.00 -0.11", "Sb -1.77 -1.03 -0.86", "Sb 1.78 -1.02 -0.84", "Sb 0.01 2.05 -0.84", "Sb 1.97 3.36 0.83", "Sb -1.93 -3.40 0.78", "Sb 3.91 0.02 0.81", "Sb -2.00 3.37 0.77", "Sb 1.93 -3.41 0.78", "Sb -3.92 0.04 0.74"], "next_states_found": [{"higher_by_eV": {"HSE06": 0.09}, "net_spin_μB": 0, "structure": "One O lies 0.82 Å inwards and 0.61 Å sideways from a site of Sb, with 2 Sb at 2.01 Å. From it, that site's other neighbours are 1 Sb at 3.80 Å. Around a taken site of Sb, Sb–Sb has closed from 4.08 to 3.46 Å. Of the host's atoms, these have drawn together: Sb–Sb from 4.08 to 3.04 Å. The sheet bends by 0.2 Å across the cell."}]}, {"charge": 0, "method": "HSE06", "net_spin_μB": 1, "structure": "One O lies 0.68 Å inwards and 0.69 Å sideways from a site of Sb, with 2 Sb at 2.01 Å. From it, that site's other neighbours are 1 Sb at 3.48 Å. Around a taken site of Sb, Sb–Sb has closed from 4.08 to 3.43 Å.", "largest_moments_μB": ["Sb 0.69"], "Bader_charges_e": ["O -1.25"], "one_electron_levels_in_the_gap_eV": {"HSE06": ["1.18: down, empty, 94% on Sb, 6% on O"], "r²SCAN+rVV10 with spin–orbit coupling": ["0.59: empty"]}, "nearest_atoms": ["O 0.00 0.00 0.11", "Sb -1.32 -1.22 -0.79", "Sb 0.40 1.75 -0.79", "Sb 2.85 -1.64 -1.03", "Sb -3.50 -0.29 0.81", "Sb -1.50 3.17 0.81", "Sb 2.51 2.93 0.84", "Sb -1.28 -3.64 0.84", "Sb 4.69 -0.42 0.72", "Sb 2.70 -3.85 0.72", "Sb -3.57 2.06 -0.79"], "next_states_found": [{"higher_by_eV": {"HSE06": 0.3}, "net_spin_μB": 1, "structure": "One O lies 1.02 Å inwards from a site of Sb, with 3 Sb at 2.20 Å."}]}, {"charge": -1, "method": "HSE06", "net_spin_μB": 0, "structure": "One O lies 0.29 Å inwards and 0.94 Å sideways from a site of Sb, with 2 Sb at 2.01 Å. From it, that site's other neighbours are 1 Sb at 3.67 Å. Around a taken site of Sb, Sb–Sb has closed from 4.08 to 3.33 Å. The sheet bends by 0.4 Å across the cell.", "Bader_charges_e": ["O -1.25"], "one_electron_levels_in_the_gap_eV": {"HSE06": ["0.74: filled, 96% on Sb"], "r²SCAN+rVV10 with spin–orbit coupling": ["0.40 (×2): filled"]}, "charge_correction_eV": 0.62, "nearest_atoms": ["O 0.00 0.00 0.63", "Sb 0.76 1.49 -0.49", "Sb -0.91 -1.40 -0.49", "Sb 2.81 -1.62 -1.09", "Sb -3.25 -0.44 0.88", "Sb -1.25 3.04 0.88", "Sb -1.04 -3.83 1.09", "Sb 2.80 2.82 1.09", "Sb 2.89 -3.84 0.66", "Sb 4.77 -0.59 0.66", "Sb -3.25 1.88 -0.77"]}], "lowest_neutral_shapes_of_the_search": [{"method": "r²SCAN+rVV10, roughly, in the small cell", "above_the_lowest_eV": 0.0, "net_spin_μB": 1, "structure": "One O lies 0.48 Å inwards and 0.72 Å sideways from a site of Sb, with 2 Sb at 2.02 Å. From it, that site's other neighbours are 1 Sb at 3.54 Å. Around a taken site of Sb, Sb–Sb has closed from 4.07 to 3.40 Å."}, {"method": "r²SCAN+rVV10, roughly, in the small cell", "above_the_lowest_eV": 0.01, "net_spin_μB": 1, "structure": "One O lies 0.68 Å inwards and 0.64 Å sideways from a site of Sb, with 2 Sb at 2.03 Å. From it, that site's other neighbours are 1 Sb at 3.25 Å. Around a taken site of Sb, Sb–Sb has closed from 4.07 to 3.45 Å."}, {"method": "r²SCAN+rVV10, roughly, in the small cell", "above_the_lowest_eV": 0.89, "net_spin_μB": 1, "structure": "One Sb lies 0.80 Å beyond the sheet's outer plane of atoms, bridging two atoms, with 2 Sb at 2.80 and 2.87 Å. One O lies 0.78 Å inwards and 0.60 Å sideways from a site of Sb, with 2 Sb at 2.02 Å. Around a taken site of Sb, Sb–Sb has closed from 4.07 to 3.44 Å. A site of Sb is empty, and around it Sb–Sb is 2.99 Å, against 4.07 Å in the perfect sheet. Those two sites are 2.85 Å apart. Of the host's atoms, these have drawn together: Sb–Sb from 4.07 to 2.99 Å. Of the host's atoms, these have drawn apart: Sb–Sb from 2.86 to 4.27 Å. The sheet bends by 0.3 Å across the cell."}], "run_times": ["r²SCAN+rVV10 single point in our DFT code (24 atoms): 11 s on 4 vCPUs (AMD EPYC).", "r²SCAN+rVV10 rough relaxations of the search, up to eight in turn, in our DFT code, 18 runs (24 atoms): 47 to 2,406 s each on 4 vCPUs (AMD EPYC, Intel Xeon).", "relaxations with a learned potential, and not DFT (24 atoms): 9 s on one shared H100.", "relaxations with the learned potential PET-MAD, and not DFT (24 atoms): 88 s on 16 vCPUs (AMD EPYC).", "r²SCAN+rVV10 single point in our DFT code, 5 runs (72 atoms): 57 to 214 s each on 16 vCPUs (AMD EPYC, Intel Xeon).", "r²SCAN+rVV10 relaxation in our DFT code, 14 runs (72 atoms): 106 to 710 s each on 16 vCPUs (AMD EPYC, Intel Xeon).", "HSE06 single point in our DFT code (72 atoms): 11 s on one H200.", "HSE06 relaxation in our DFT code, 8 runs (72 atoms): 15 to 36 s each on one H200.", "HSE06 search for a lower electronic state in our DFT code, 3 runs (72 atoms): 34 to 50 s each on one H200.", "HSE06 search for a lower electronic state in our DFT code (72 atoms): 1,033 s on 32 vCPUs (AMD EPYC).", "r²SCAN+rVV10 search for a lower electronic state in our DFT code, 4 runs (72 atoms): 261 to 1,066 s each on 16 vCPUs (Intel Xeon).", "screened hybrid single point in our DFT code (72 atoms): 38 s on one H200.", "screened hybrid single point with a search for a lower electronic state in our DFT code, 3 runs (72 atoms): 53 to 106 s each on one H200.", "rev-vdW-DF2 single point in our DFT code (72 atoms): 94 s on 16 vCPUs (Intel Xeon).", "rev-vdW-DF2 relaxation with a search for a lower electronic state in our DFT code, 3 runs (72 atoms): 130 to 240 s each on 16 vCPUs (AMD EPYC, Intel Xeon).", "r²SCAN+rVV10 spin–orbit single point in our DFT code (72 atoms): 11 s on one H200.", "r²SCAN+rVV10 spin–orbit single point with a search for a lower electronic state in our DFT code, 3 runs (72 atoms): 11 to 32 s each on one H200."]}